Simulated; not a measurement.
{"formula": "Ba(ClO3)2·H2O", "space_group": "C2/c", "property": "point defect", "of": {"defect": "O vacancy", "site_is_one_of": [["O", "4e", 0, 0.8008, 0.25], ["O", "8f", 0.1153, 0.3605, 0.1191], ["O", "8f", 0.1523, 0.0174, 0.6364], ["O", "8f", 0.191, 0.4106, 0.5306]]}, "method": {"name": "DD-RSH-CAM supercell at one k-point, with the atoms held where r²SCAN left them after a search in PBEsol, and corrected for its size", "program": "VASP 6.6.1, with our DFT code for the band gap and the permittivities, and pydefect 0.10.1 for the correction", "known_error": "Seven anion vacancies' levels were 0.2 eV from measured ones on average."}, "notes": ["In our tests on nine oxides of Zn, Cd or main-group metals, DD-RSH-CAM's gap was always wider than the measured one, by 0.7 eV on average. So this gap may be too wide, and levels may lie nearer one edge or both than is given.", "The remaining notes are on the crystal's structure and ground state.", "The gap in r²SCAN is typically 20 to 30% too narrow, by our tests."], "caution": "Some of these results are doubtful; see the notes after them.", "structure": {"cell": {"a": 12.572, "b": 7.858, "c": 8.922, "beta": 131.6}, "sites": [["Ba", "4e", 0, 0.1441, 0.25], ["H", "8f", 0.0419, 0.2715, 0.8651], ["Cl", "8f", 0.1953, 0.4755, 0.6928], ["O", "4e", 0, 0.8008, 0.25], ["O", "8f", 0.1153, 0.3605, 0.1191], ["O", "8f", 0.1523, 0.0174, 0.6364], ["O", "8f", 0.191, 0.4106, 0.5306]], "relaxed_in": "r²SCAN", "starting_structure": "a measured one from the Crystallography Open Database"}, "values": {"host_band_gap_eV": 9.99, "stable_charges": [0], "further_charges_may_be_stable": true, "transition_levels": []}, "ground_state": {"method": "r²SCAN", "program": "our DFT code", "energy_above_hull_meV_per_atom": 97, "magnetic_order": "none"}, "notes_on_the_results": {"notes": ["Charges from +2 to 0 were calculated, in a supercell of 96 atoms whose images lie 11.9 Å apart. There, at one mean-value k-point, away from Γ, VASP relaxed eight defect structures with PBEsol, and then, with r²SCAN, the best at each charge that the defect held. A relaxation stops, often at its first step in the second functional, once it is predicted to gain under 4 meV more in the first or 8 meV in the second, and that gain is counted. One that runs out of steps may have up to 50 meV left. The size correction (after Kumagai and Oba) uses a static permittivity of 6.2 to 7.9 by axis. Of the four sites that O has, only three were calculated.", "VASP then ran DD-RSH-CAM on one of the defect's structures and on the perfect cell, with the atoms held. Those are the states that were stable in r²SCAN or might become so, and the hybrid hasn't tested any other charge. The valence-band top is the perfect cell's highest level, moved by r²SCAN's step from its k-point to the true top, and the gap of 10.0 eV is DD-RSH-CAM's by our DFT code. DD-RSH-CAM's share of exact exchange falls from 100% at short range to 39% at long range, which is the inverse of the crystal's electronic permittivity, and is half way between at 0.3 Å.", "The defect is neutral at every Fermi level, with no level found in the gap. No positive state was found to be stable in the gap. No negative state was found to be stable in the gap.", "Counting from the valence-band top, the study from r²SCAN's energies, in HSE06's gap of 7.1 eV, has no level in the gap.", "At a charge of 0, its 2 nearest H (at first 0.97 Å away) move about 0.55 Å inwards.", "At a charge of 0, DD-RSH-CAM leaves a force of 1.1 eV/Å, net of any in the perfect cell, on an atom, so that state might gain up to some tenths of an eV by relaxing.", "It didn't settle on every site, so a lower one may have been missed. No run was made at a negative charge, since the search stops where PBEsol shows no level of the defect's own for more electrons, so such a state isn't ruled out."]}, "run_times": {"this_property": ["Our DFT code, r²SCAN DFPT permittivity and Born charges with their ground state (24 atoms, 3×3×3 k-mesh, further k-points of its own for the field's response): 13 s on 16 vCPUs (AMD EPYC).", "Our DFT code, RPA@r²SCAN dielectric matrix at one q-point with its ground state (24 atoms, 2 k-points, 1,375 empty bands, 150 eV screening cutoff): 58 s on 16 vCPUs (Intel Xeon).", "Our DFT code, DD-RSH-CAM single point (24 atoms, 16 k-points): 33 s on 16 vCPUs (AMD EPYC).", "Our DFT code, DD-RSH-CAM's screened stand-in single point with band energies (24 atoms, 16 k-points, bands at 4 k-points): 2.2 min on 16 vCPUs (Intel Xeon).", "Our DFT code, r²SCAN single point (24 atoms, 3×3×3 k-mesh): 10 s on 4 vCPUs (Intel Xeon).", "Our DFT code, HSE06 single point with band energies (24 atoms, 16 k-points, bands at 4 k-points): 65 s on 16 vCPUs (AMD EPYC).", "Our DFT code, r²SCAN single point with band energies (24 atoms, 60 k-points, bands at 4 k-points): 9 s on 16 vCPUs (Intel Xeon).", "Our DFT code, r²SCAN DFPT Γ-point phonons, permittivity and Born charges with their ground state (24 atoms, 3×3×3 k-mesh, further k-points of its own for the field's response): 28 s on 16 vCPUs (AMD EPYC).", "pydefect, finite-size charge corrections, 3 runs: 2 to 4 s each on 4 vCPUs (AMD EPYC), summing to 10 s.", "Its runs, timed or not, include those on the perfect crystal, and the semilocal search for the defect's structures."]}}